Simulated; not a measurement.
{"material": "perovskite BaTiO₃ with 1 Ti vacancy and 2 O vacancies in 8 formula units, in the lowest arrangement found, stress-free", "wanted": "its permittivity, soft modes and gap, as a capacitor's dielectric", "series": ["perovskite ATiO₃ with 1 Ti vacancy and 2 O vacancies in 8 formula units, in the lowest arrangement found, stress-free: A changes", "perovskite BaMO₃ with 1 M vacancy and 2 O vacancies in 8 formula units, in the lowest arrangement found, stress-free: M changes"], "method": "Plane-wave PAW DFT in VASP 6.6.1 (a patched build, r10), at 0 K and without spin, in a neutral periodic cell, Ba₈Ti₇O₂₂. It has a cutoff of 600 eV, mostly the GW potentials, a correction for Pulay stress, and 8 k-points, moved a quarter of a step off Γ. The learned potential PET-MAD relaxed all 21 distinct arrangements of the added and missing atoms. It then searched for distortions from 195 shaken starts, and PBEsol relaxed its lowest 5 minima and went on from the lowest. The arrangements had two searches, of which the second and longer favoured symmetric ones, and replaced the first only if PBEsol put it 3 meV per formula unit lower. Each functional relaxed the atoms and the lattice itself, and went on downhill wherever a vibration at Γ was unstable, alone or with a strain, whose stiffness was taken from the learned potential. So only distortions with this cell's period were tried. PBEsol then relaxed the cell again from forms in which some or all of its oppositely polarised chains of octahedra were made parallel. None ended in another form of this phase that was clearly lower. Force constants are by central differences: along all 108 directions in PBEsol, and along the soft and polar ones (15 in r²SCAN+rVV10 and 20 in the LDA) in the others, with PBEsol's between the rest. Optical permittivities and Born charges are by perturbation theory, which VASP doesn't have for meta-GGAs. So each permittivity that is labelled r²SCAN+rVV10 has that functional's structure and forces, but PBEsol's optical part and Born charges on that structure. For fields of 1 MV/cm, the atoms are relaxed at fixed strain under the field's forces on their zero-field Born charges, with the symmetry that the field leaves. Gaps are on a finer mesh through Γ. A hybrid's is for the r²SCAN+rVV10 structure, as PBEsol's gap there plus the hybrid's change from it on a coarse mesh. The dielectric-dependent hybrid is PBE0 with its share of exact exchange set to 1 over PBEsol's mean optical permittivity there.", "definitions": "Permittivities are relative and at fixed strain, for one domain with classical ions at 0 K, and have no part from moving walls, hopping defects or carriers. a, b and c are the conventional axes of the ideal perovskite structure, as this cell deforms them. Where it shears them, values along a, b and c are along the three perpendicular directions that lie nearest to them. A mean is a third of the trace. A numerical range is for every force constant being 0.1 eV/Å² stiffer or softer, and a permittivity is given as over a value where a direction that carries a dipole is too flat to resolve. The permittivity between two fields is the change in electric displacement over the change in field, each applied to the relaxed cell. An axis's soft mode is the lowest transverse vibration that gives at least a tenth of the ions' permittivity along it, or else the one that gives most. Where several give about a tenth, a slight change in the forces can change which that is. A negative frequency is an imaginary one. A polar distortion is one that allows a polarisation which the ions on their ideal sites wouldn't, and may be only a dopant's off-centring. Shifts are from the nearest ideal sites, less the anions' mean shift. Their polarisation has no part from the electrons, and includes that of the atoms that move around a dopant or vacancy, which isn't ferroelectricity. Space groups hold within 0.012 Å, and coordinations are Hoppe's effective ones. A cell's framework is the bonds of the cations on Ti's sites, up to 1.3 times each one's mean length. The cell counts as its phase while it keeps most of the ideal framework's bonds, gains few others, and keeps roughly its shape, so it may be tilted, distorted, or rebuilt around a dopant.", "known_errors": ["Against measurements, where the first method is judged by marks that were set beforehand. In these checks alone, a cell with any polar distortion counts as having a 1/ε of 0, since none of the measured crystals is ferroelectric.", "1/ε of titanates and KTaO₃ at room temperature, in r²SCAN+rVV10, PBEsol and the LDA: 5 values are off by a mean 46%, 61% and 32%, or with signs −43%, −61% and −12% (mark 20%). That misses. Scored again afterwards, with each polar cell's own permittivity: 5 values are off by a mean 36%, 42% and 32%, or with signs −33%, −41% and −12%.", "1/ε of rutile, titanates and BaZrO₃ under 50 K, in r²SCAN+rVV10, PBEsol and the LDA: 6 values are off by a mean 32%, 49% and 31%, or with signs −27%, −49% and −2.7% (mark 20%). That misses.", "1/ε between undoped oxides or their axes, in r²SCAN+rVV10, PBEsol and the LDA: 20 changes are off by 23%, 24% and 26% of their mean size (mark 50%); the sign is right in 20, 20 and 20 of 20 (mark 80%). That passes. Scored again afterwards, with each polar cell's own permittivity: 20 changes are off by 24%, 26% and 26% of their mean size; the sign is right in 20, 19 and 20 of 20.", "1/ε with doping or alloying, in rutile, perovskites and MgO, where Al in rutile has only a sign, in r²SCAN+rVV10, PBEsol and the LDA: 7 changes are off by 132%, 122% and 136% of their mean size (mark 50%); the sign is right in 8, 5 and 7 of 10 (mark 80%). That misses. Scored again afterwards, with each polar cell's own permittivity: 7 changes are off by 62%, 72% and 63% of their mean size; the sign is right in 8, 6 and 7 of 10.", "Whether a crystal, alloy or strained film is ferroelectric when cold, in r²SCAN+rVV10, PBEsol and the LDA: it's right in 17, 15 and 17 of 19 (mark 80%). That passes.", "SrTiO₃'s permittivity between ±1 MV/cm at room temperature, from a fit that is probably extrapolated, and which of two directions in rutile a field lowers more, in r²SCAN+rVV10, PBEsol and the LDA: 1 value is off by 39%, 54% and 17%, or with signs 39%, 54% and 17% (mark 30%); the sign is right in 1, 1 and 1 of 1 (mark 100%). That misses.", "Undoped oxides' soft modes at room temperature, in r²SCAN+rVV10, PBEsol and the LDA: 11 values are off by a mean 17%, 27% and 15%, or with signs −14%, −27% and −9% (mark 15%). That misses.", "Undoped oxides' lattice constants at room temperature, in r²SCAN+rVV10, PBEsol and the LDA: 12 values are off by a mean 0.2%, 0.3% and 1.2%, or with signs −0.2%, −0.3% and −1.2% (mark 0.5%). That passes.", "Undoped oxides' optical permittivity, which for the first method is PBEsol's on its structure, in r²SCAN+rVV10, PBEsol and the LDA: 7 values are off by a mean 15%, 16% and 15%, or with signs 15%, 16% and 15% (mark 10%). That misses.", "Undoped oxides' gaps, mostly optical ones, in HSE06, the dielectric-dependent hybrid, r²SCAN+rVV10, PBEsol and the LDA: 18 values are off by a mean 8%, 6%, 29%, 42% and 40%, or with signs −2.6%, 3.0%, −29%, −42% and −40% (mark 10%); 11 changes are off by 38%, 20%, 38%, 48% and 43% of their mean size (mark 50%); the sign is right in 10, 11, 10, 9 and 10 of 11 (mark 80%). That passes.", "A ferroelectric cell's permittivity is that of one frozen domain. So a dopant or strain that makes it more polar can lower it here, and yet raise it at room temperature, by bringing the Curie point nearer. No such permittivity has a check against measurements.", "A finer k-mesh moved a soft mode's force constant by up to 0.1 eV/Å² in rutile, anatase and SrTiO₃, which is about 3% of a permittivity of 100, and 30% of one of 1,000. Equivalent axes can differ by as much. Four cases were repeated whole on finer meshes, which moved their gaps by under 1%.", "In the first 63 repeats in Quantum ESPRESSO, with other potentials, PBEsol's 1/ε differed by a median 3%. Soft crystals differed more: KTaO₃'s permittivity was about 330 here and 2,500 there, and BaO's 109 and 75.", "A doped cell is one arrangement, and not an average over them. So the arrangement, and the cell's shape, can decide the sign of a change, and of a trend with the share.", "The learned potential slightly favours polar forms. Of the first 135 cells that were searched again from another seed, two ended lower, by 1 and 4 meV per formula unit. "], "doubts": ["Some of these results are doubtful; see the notes after them."], "static_permittivity_along_a_b_c": {"r²SCAN+rVV10": [71.5, 71.5, 36.4], "PBEsol": [87.5, 87.5, 40.2], "LDA": [105, 105, 69.8]}, "mean_static_permittivity": {"r²SCAN+rVV10": 59.8, "PBEsol": 71.7, "LDA": 93.1}, "principal_static_permittivities": {"r²SCAN+rVV10": [34.8, 62.7, 82.0], "PBEsol": [38.8, 74.1, 102], "LDA": [66.6, 90.2, 123]}, "optical_permittivity_along_a_b_c": {"PBEsol on the r²SCAN+rVV10 structure": [5.45, 5.45, 5.21], "PBEsol": [5.49, 5.49, 5.25], "LDA": [5.64, 5.64, 5.48]}, "along b (the most polarisable axis in PBEsol)": {"static_permittivity's_numerical_range": {"r²SCAN+rVV10": [68.9, 74.5], "PBEsol": [83.3, 92.1], "LDA": [99.2, 111]}, "permittivity_between_fields_of_±1_MV_per_cm": {"r²SCAN+rVV10": 148, "PBEsol": 146, "LDA": 117}, "polarisation_gained_in_each_field_uC_per_cm2": {"r²SCAN+rVV10": [14.6, 11.51], "PBEsol": [14.18, 11.46], "LDA": [11.73, 8.82]}, "energy_stored_in_each_field_J_per_cm3": {"r²SCAN+rVV10": [4.48, 6.61], "PBEsol": [4.97, 6.3], "LDA": [4.68, 4.56]}}, "soft_mode_along_a_b_c_per_cm": {"r²SCAN+rVV10": [135, 135, 158], "PBEsol": [122, 122, 146], "LDA": [112, 112, 108]}, "its_share_of_the_ions'_permittivity": {"r²SCAN+rVV10": [0.2, 0.2, 0.27], "PBEsol": [0.27, 0.27, 0.11], "LDA": [0.31, 0.31, 0.16]}, "the_cell's_lowest_and_highest_optical_vibration_per_cm": {"PBEsol": [77, 854]}, "gap_eV": {"r²SCAN+rVV10": 2.41, "PBEsol": 1.95, "LDA": 1.79, "HSE06": 3.56, "dielectric-dependent hybrid": 3.72}, "dielectric-dependent_hybrid's_share_of_exact_exchange": 0.186, "space_group": {"r²SCAN+rVV10": "Cm, with a polar distortion", "PBEsol": "Cm, with a polar distortion", "LDA": "Cm, with a polar distortion"}, "a_b_c_A": {"r²SCAN+rVV10": [3.985, 3.985, 4.061], "PBEsol": [3.969, 3.969, 4.047], "LDA": [3.936, 3.936, 3.985]}, "angles_deg": {"r²SCAN+rVV10": [90.1, 90.1, 90.3], "PBEsol": [90.1, 90.1, 90.3], "LDA": [90.0, 90.0, 90.3]}, "volume_per_formula_unit_A3": {"r²SCAN+rVV10": 64.5, "PBEsol": 63.75, "LDA": 61.72}, "mean_polar_shift_of_Ti_along_a_b_c_A": {"r²SCAN+rVV10": [-0.054, -0.054, 0.094], "PBEsol": [-0.052, -0.052, 0.091], "LDA": [-0.046, -0.046, 0.053]}, "polarisation_of_the_ions'_shifts_by_formal_charges_uC_per_cm2": {"r²SCAN+rVV10": 14.1, "PBEsol": 14.0, "LDA": 10.4}, "mean_angle_at_the_anions_that_join_octahedra_deg": {"r²SCAN+rVV10": 172.0, "PBEsol": 172.0, "LDA": 173.3}, "what_explains_them_in_r²SCAN+rVV10": {"by_element": {"Ba": {"mean_bond_A": 2.825, "shortest_bond_A": 2.656, "coordination": 10.8, "largest_shift_A": 0.17, "mean_PBEsol_born_charge_along_a_b_c_e": [2.82, 2.82, 2.63]}, "Ti": {"mean_bond_A": 1.933, "shortest_bond_A": 1.71, "coordination": 4.9, "largest_shift_A": 0.24, "mean_PBEsol_born_charge_along_a_b_c_e": [5.71, 5.71, 5.47]}, "O": {"largest_shift_A": 0.29, "mean_PBEsol_born_charge_along_a_b_c_e": [-2.84, -2.84, -2.7]}}, "framework's_bonds": {"ideal": 40, "lost": 0, "new": 0}, "cations_on_the_sites_beside_each_anion_vacancy": ["Ti", "Ti"], "valence_edge": {"over_the_mean_potential_at_the_oxygen_cores_eV": 122.23, "elements'_shares": {"O": 0.91, "Ti": 0.08}}, "conduction_edge": {"over_the_mean_potential_at_the_oxygen_cores_eV": 124.64, "elements'_shares": {"Ti": 0.95}}}, "changes": {"from": "perovskite BaTiO₃, stress-free", "1000 over the mean static permittivity": {"r²SCAN+rVV10": -3.8, "PBEsol": -4.0, "LDA": -0.5, "methods_agree_on_the_sign": "yes"}, "the permittivity between fields of ±1 MV/cm along the most polarisable axis": {"r²SCAN+rVV10": 94.6, "PBEsol": 79.6, "LDA": -142.0, "methods_agree_on_the_sign": "no"}, "the gap, in eV": {"r²SCAN+rVV10": -0.34, "PBEsol": -0.37, "LDA": -0.34, "HSE06": -0.31, "dielectric-dependent hybrid": -0.16, "methods_agree_on_the_sign": "yes"}}, "r²SCAN+rVV10_structure": {"cell_A": [[7.971, -0.021, -0.006], [-0.021, 7.971, -0.006], [-0.006, -0.006, 8.122]], "fractional_positions": {"Ba": "0.9891 0.9891 0.0067; 0.9900 0.9900 0.5003; 0.9966 0.5059 0.9985; 0.9963 0.5046 0.5069; 0.5059 0.9966 0.9985; 0.5046 0.9963 0.5069; 0.4999 0.4999 0.9928; 0.4994 0.4994 0.5106", "Ti": "0.2486 0.2486 0.2621; 0.2402 0.2402 0.7644; 0.2245 0.7463 0.2549; 0.2562 0.7467 0.7600; 0.7463 0.2245 0.2549; 0.7467 0.2562 0.7600; 0.7558 0.7558 0.7502", "O": "0.2498 0.2498 0.9893; 0.0039 0.2632 0.2449; 0.2632 0.0039 0.2449; 0.2511 0.2511 0.4868; 0.0033 0.2483 0.7463; 0.2483 0.0033 0.7463; 0.2586 0.7539 0.0009; 0.0101 0.7410 0.2510; 0.2689 0.5095 0.2445; 0.0037 0.7523 0.7502; 0.2487 0.5044 0.7479; 0.7539 0.2586 0.0009; 0.5095 0.2689 0.2445; 0.7410 0.0101 0.2510; 0.5044 0.2487 0.7479; 0.7523 0.0037 0.7502; 0.7359 0.7359 0.9782; 0.2616 0.7538 0.4867; 0.7538 0.2616 0.4867; 0.7360 0.7360 0.5234; 0.4880 0.7538 0.7500; 0.7538 0.4880 0.7500"}}, "notes_on_the_results": {"doubts": ["In r²SCAN+rVV10, PBEsol and the LDA a field of 1 MV/cm seems to switch the cell to another polarisation or form, which may even lie slightly lower, so the permittivity between the fields includes that jump, and may not be reversible.", "In r²SCAN+rVV10, PBEsol and the LDA the cell is polar, so its permittivity may be a frozen ferroelectric's, and far from that at room temperature."]}, "run_times": ["a search with the learned potential PET-MAD, 3 runs (16 to 37 atoms): 40 to 224 s each on 16 vCPUs (AMD EPYC, Intel Xeon).", "a search with the learned potential PET-MAD (37 atoms): 536 s on 32 vCPUs (AMD EPYC).", "PBEsol relaxation in VASP, 21 runs (37 atoms): 317 to 1,299 s each on 32 vCPUs (AMD EPYC, Intel Xeon).", "PBEsol forces on displaced atoms in VASP, 6 runs (37 atoms): 1,575 to 2,765 s each on 32 vCPUs (AMD EPYC, Intel Xeon).", "r²SCAN+rVV10 relaxation in VASP (37 atoms): 1,455 s on 32 vCPUs (Intel Xeon).", "PBEsol permittivity and Born charges by perturbation theory in VASP, 2 runs (37 atoms): 1,838 to 3,362 s each on 32 vCPUs (AMD EPYC).", "r²SCAN+rVV10 forces on displaced atoms in VASP, 4 runs (37 atoms): 965 to 2,317 s each on 32 vCPUs (AMD EPYC, Intel Xeon).", "r²SCAN+rVV10 relaxation under constant forces in VASP, 6 runs (37 atoms): 851 to 1,820 s each on 32 vCPUs (AMD EPYC, Intel Xeon).", "PBEsol relaxation under constant forces in VASP, 2 runs (37 atoms): 699 to 835 s each on 32 vCPUs (Intel Xeon).", "LDA relaxation in VASP (37 atoms): 437 s on 32 vCPUs (Intel Xeon).", "LDA forces on displaced atoms in VASP, 4 runs (37 atoms): 223 to 1,983 s each on 32 vCPUs (AMD EPYC, Intel Xeon).", "LDA permittivity and Born charges by perturbation theory in VASP (37 atoms): 2,391 s on 32 vCPUs (Intel Xeon).", "LDA relaxation under constant forces in VASP, 2 runs (37 atoms): 504 to 710 s each on 32 vCPUs (AMD EPYC).", "r²SCAN+rVV10 levels on a fine mesh in VASP (37 atoms): 666 s on 32 vCPUs (Intel Xeon).", "PBEsol levels on a fine mesh in VASP, 2 runs (37 atoms): 617 to 661 s each on 32 vCPUs (AMD EPYC).", "LDA levels on a fine mesh in VASP (37 atoms): 609 s on 32 vCPUs (AMD EPYC).", "HSE06 single point in VASP, 3 runs (16 to 37 atoms): 410 to 784 s each on 32 vCPUs (AMD EPYC).", "dielectric-dependent hybrid single point in VASP (37 atoms): 746 s on 32 vCPUs (AMD EPYC).", "PBEsol relaxation in VASP, 6 runs (16 to 20 atoms): 166 to 265 s each on 16 vCPUs (AMD EPYC, Intel Xeon).", "PBEsol forces on displaced atoms in VASP, 3 runs (16 to 20 atoms): 486 to 845 s each on 16 vCPUs (AMD EPYC).", "r²SCAN+rVV10 relaxation in VASP, 2 runs (16 to 20 atoms): 628 to 1,218 s each on 16 vCPUs (AMD EPYC).", "PBEsol permittivity and Born charges by perturbation theory in VASP, 2 runs (16 to 20 atoms): 1,070 to 1,120 s each on 16 vCPUs (AMD EPYC, Intel Xeon).", "r²SCAN+rVV10 forces on displaced atoms in VASP, 4 runs (16 to 20 atoms): 663 to 1,448 s each on 16 vCPUs (AMD EPYC).", "LDA relaxation in VASP, 2 runs (16 to 20 atoms): 174 to 287 s each on 16 vCPUs (AMD EPYC, Intel Xeon).", "LDA forces on displaced atoms in VASP, 2 runs (16 to 20 atoms): 439 to 547 s each on 16 vCPUs (AMD EPYC).", "PBEsol levels on a fine mesh in VASP, 2 runs (16 to 20 atoms): 188 to 291 s each on 16 vCPUs (AMD EPYC)."]}